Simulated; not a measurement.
{"formula": "La3CuSiS7", "space_group": "P6_3", "property": "Seebeck coefficient against doping and temperature", "of": {"carriers": "holes"}, "method": {"name": "Boltzmann equation at a constant relaxation time, on r²SCAN's bands with spin–orbit coupling", "program": "The DFT code and BoltzTraP2 26.3.1", "known_error": "In our only tests with gaps over 1 eV in r²SCAN, on three oxides and TiCoSb, whose gaps reach 2.2 eV, it fell short of all 14 measured coefficients, typically by a third. Our checks add no k-points between the lines that a note describes, so a value can occasionally be off by several times what they show, above all where many bands cross near an edge, as in a supercell."}, "notes": ["Each mass is that of one parabolic band with as many holes and the same conductivity or Seebeck coefficient.", "The values without an axis are for grains of all orientations side by side.", "While one sign of carrier conducts, the coefficient depends on how the relaxation time changes with energy, and not on its length. The second set of values has scattering in proportion to the density of states, which in doped crystals missed measurements by more, nearly always falling short, and sometimes had the wrong sign.", "Doping only moves the Fermi level in the static crystal's bands, which is crude at 10²¹ per cm³. Phonon drag and polarons are left out, and whether the crystal can be so doped or so heated isn't calculated.", "The remaining notes are on the crystal's structure and ground state.", "r²SCAN puts Cu's and Ag's filled d levels too high, so such a compound's gap is typically 0.6 to 1.1 eV too narrow, and can close."], "caution": "Some of these results are doubtful; see the notes after them.", "structure": {"cell": {"a": 10.358, "c": 5.851}, "sites": [["La", "6c", 0.1233, 0.3568, 0], ["Cu", "2a", 0, 0, 0.0223], ["Si", "2b", "1/3", "2/3", 0.4138], ["S", "2b", "1/3", "2/3", 0.7732], ["S", "6c", 0.0843, 0.2466, 0.5135], ["S", "6c", 0.1161, 0.5899, 0.2752]], "relaxed_in": "r²SCAN", "starting_structure": "a calculated one from the Materials Project"}, "values": {"net_doping_per_cm3": [1e+18, 1e+19, 1e+20, 1e+21], "seebeck_coefficient_microvolt_per_K": {"300 K": [648, 450, 257, 86], "600 K": [735, 537, 339, 150], "900 K": [788, 590, 392, 201]}, "seebeck_coefficient_with_scattering_by_density_of_states_microvolt_per_K": {"300 K": [571, 373, 180, 25], "600 K": [679, 480, 284, 104], "900 K": [767, 569, 373, 198]}, "seebeck_coefficient_by_axis_microvolt_per_K": {"a": {"300 K": [643, 445, 252, 76], "600 K": [719, 521, 323, 127], "900 K": [754, 556, 357, 158]}, "c": {"300 K": [683, 485, 295, 133], "600 K": [806, 608, 412, 228], "900 K": [880, 682, 484, 294]}}, "conductivity_over_relaxation_time_1e18_per_ohm_m_s": {"300 K": [0.0069, 0.068, 0.64, 4.1], "600 K": [0.0034, 0.034, 0.33, 2.6], "900 K": [0.0023, 0.023, 0.23, 2.0]}, "conductivity_over_relaxation_time_by_axis_1e18_per_ohm_m_s": {"a": {"300 K": [0.0091, 0.09, 0.84, 5.1], "600 K": [0.0042, 0.042, 0.4, 3.0], "900 K": [0.0025, 0.025, 0.24, 2.0]}, "c": {"300 K": [0.0025, 0.025, 0.24, 2.0], "600 K": [0.0019, 0.019, 0.19, 1.8], "900 K": [0.0019, 0.019, 0.19, 1.9]}}, "undoped_seebeck_coefficient_microvolt_per_K": {"900 K": -961}, "undoped_seebeck_coefficient_with_scattering_by_density_of_states_microvolt_per_K": {"900 K": -1151}, "undoped_seebeck_coefficient_by_axis_microvolt_per_K": {"a": {"900 K": -798}, "c": {"900 K": -1094}}, "undoped_conductivity_over_relaxation_time_1e18_per_ohm_m_s": {"900 K": 3.6e-05}, "undoped_conductivity_over_relaxation_time_by_axis_1e18_per_ohm_m_s": {"a": {"900 K": 2.4e-05}, "c": {"900 K": 5.9e-05}}, "undoped_carriers_of_each_sign_per_cm3": {"900 K": 1500000000000000.0}, "fermi_level_below_the_valence_band_top_eV": {"300 K": [-0.14, -0.08, -0.02, 0.06], "600 K": [-0.35, -0.23, -0.11, 0.03], "900 K": [-0.58, -0.4, -0.22, -0.03]}, "conductivity_mass_in_electron_masses": {"300 K": [4.1, 4.1, 4.4, 6.9], "600 K": [8.3, 8.3, 8.5, 11], "900 K": [12, 12, 13, 14]}, "seebeck_mass_in_electron_masses": {"300 K": [3.3, 3.3, 3.3, 3.0], "600 K": [3.3, 3.2, 3.2, 3.0], "900 K": [3.3, 3.3, 3.3, 3.2]}, "highest_power_factor_over_relaxation_time_1e10_W_per_m_K2_s": {"300 K": 5.0, "600 K": 6.2, "900 K": 7.9}, "doping_at_that_power_factor_per_cm3": {"300 K": 3e+20, "600 K": 6e+20, "900 K": 1e+21}, "seebeck_coefficient_at_that_power_factor_microvolt_per_K": {"300 K": 179, "600 K": 192, "900 K": 201}, "gap_of_these_bands_eV": 2.01}, "ground_state": {"method": "r²SCAN", "program": "dft", "energy_above_hull_meV_per_atom": 0, "magnetic_order": "none"}, "notes_on_the_results": {"notes": ["The bands have a gap of 2.01 eV, against a gap of 2.03 eV without spin–orbit coupling. r²SCAN puts empty f bands too low and filled ones too high, so these results would be unreliable if the narrow f bands of La lay near a band edge, which this calculation doesn't tell.", "Within 0.3 eV of their top, the valence bands have maxima at a point near k = (0, 0, 0.22) (2 valleys, in one spin–orbit branch), at a point near k = (0, 0, 0.15) (2 valleys, in one spin–orbit branch, 0.02 eV lower), at A (one valley, in one spin–orbit branch, 0.04 eV lower), at Γ (one valley, 0.05 eV lower) and further off at other points. Here k is in the reciprocal axes of the conventional cell. Valleys with a barrier of under 15 meV between them count as one. Where the coupling parts the spins, a valley that is named for a point may lie beside it. Where two bands cross, the interpolation can make the crossing look like a valley.", "The sums count the calculated bands' states within 1.2 eV of the band edges, with BoltzTraP2's limit on the Fermi function's argument (fd._FD_XMAX) set to 60. For the second set, our script finds the mean squared velocity at each energy in bins of 0.005 meV, on up to eight randomly shifted k-meshes.", "BoltzTraP2 interpolated the bands from 262 k-points that symmetry leaves distinct, and misses further points near the edges by about 2 meV. The crystal's lattice planes lie up to 9.0 Å apart, so each k-point near a band edge was put on a line of 16 across the zone, at right angles to those planes. As a check, the sums were repeated with lines of half as many, with other random shifts. That changes the given tables of Seebeck coefficients and conductivities by 2% or less, with a coefficient's size taken as at least 86 μV/K and at most 500.", "The undoped values hang on the gap, and the coefficient above all on the assumption that electrons and holes have the same relaxation time. At 900 K they hold only for a perfect crystal, since a real one's defects can outnumber so few carriers. At 300 and 600 K so few carriers cross the gap that they aren't given.", "The highest power factor is sought among the dopings of 10¹⁷ to 10²¹ per cm³ that give the coefficient the carriers' own sign, and leave the Fermi level within 0.5 eV of the gap. At 900 K it is still rising at one of those limits."]}, "run_times": {"this_property": ["r²SCAN+SOC single point with band energies, 2 runs (24 atoms, 36 k-points): 55 s (bands at 16 k-points) and 2.5 min (bands at 75 k-points) on 16 vCPUs (AMD EPYC).", "r²SCAN+SOC single point with band energies, 2 runs (24 atoms, 36 k-points): 4.0 min (bands at 107 k-points) and 7.8 min (bands at 106 k-points) on 16 vCPUs (Intel Xeon).", "BoltzTraP2, band interpolation and Boltzmann transport, 2 runs (24 atoms, 50 bands): 32 s (262 irreducible k-points) and 33 s (90 irreducible k-points) on 4 vCPUs (Intel Xeon).", "BoltzTraP2, band interpolation and search for valleys (24 atoms, 50 bands, 55 irreducible k-points): 3 s on 4 vCPUs (AMD EPYC).", "Together these used 4.1 vCPU-hours."]}}